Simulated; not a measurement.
{"series": "H, at the dangling bond that H164 leaves in a stack of Si₃N₄ on the polar faces of Al₀.₂₅Ga₀.₇₅N, and in stacks of the same bonding, by the channel's share of Al", "what_changes": "the channel's share of Al", "about": "These values are gathered from the members' own records, and the series may have further members that aren't given here. A pair of members is compared in the methods that have both. The methods disagree on it if two put it in opposite orders, each by more than any stated margin, and it's otherwise too close to tell if one is within that margin. Signs are counted likewise. A percentage is null where the mean size is within the margin. Agreement between methods doesn't show that they're right.", "quantities": [{"quantity": "the binding energy against the free atoms or radicals, in eV, with the Fermi level at mid-gap in the material that each member names", "methods_and_checks": [{"for": ["0%: a dangling bond on N, backed by three Ga, with GaN"], "about": "Plane-wave PAW DFT, with waves that fade out about a cutoff of 510 eV and end at 561, the one k-point (¼, ¼, ¼) and 0.01 eV of Gaussian smearing. The meta-GGA r²SCAN and the screened hybrid HSE06 each relaxed all the atoms, at a fixed lattice. The learned potential PET-MAD proposed the forms. Each defect is in its lowest held charge, and a group such as OH is whole unless a note says otherwise. A layer's band edges are calculated apart, in the same functional on a k-mesh, and lined up by the potential at its inner atoms. They are the bulk material's, and lack a thin layer's confinement, though a monolayer's are those of the lone sheet. A crystal's have r²SCAN's shift from spin–orbit coupling, which nothing else has, and a glass's lie in the tails of its bands. Against 10 measured activation energies of H₂'s reaction with dangling bonds and of the H's loss, with zero-point terms, HSE06 was 0.35 eV off on average (16% of their size). That missed our marks, but beat predicting no change between like cases. The others' mean misses were: HISS 0.36 eV (17%), r²SCAN 0.39 eV (18%). At the Si and Ge of a channel, its barriers counted from H₂ in the gas were on average 0.33 eV too low (21%), and its energies to free an H atom 0.48 eV too high (18%). Some of the measured barriers count from H₂ dissolved in the oxide, which could move that first error by 0.1 eV (6%) either way. Those are all in Si, SiGe, SiC or SiO₂, and no other material's, passivant's or step's energy was checked. r²SCAN's anharmonic X–H stretches were on average 2.6% from 12 measured ones, some of them on free surfaces. That failed our check, as it did no better between like cases than predicting no change. Against 10 measured levels of dangling bonds at Si and SiC under SiO₂, HSE06 was 0.58 eV off on average (28% of the gap). That failed our check, as it did no better between like cases than predicting no change. On Si its +1/0 levels were on average 0.31 eV too low (28%), and its 0/−1 levels 0.13 eV too high (12%). On SiC those of a C adatom over a second-layer C, which may not be the measured centre, were 2.01 eV too high (62%). On the hollow site, which was tried afterwards, its +1/0 level was 0.43 eV too low (13%), and its 0/−1 level 0.92 eV too high (28%). Against 46 measured levels of main-group defects in bulk crystals, placed in the middle of such stacks' channels, HSE06 gave a value for 43, and was 0.13 eV off on average (7% of the gap). That missed our marks, but beat predicting no change between like cases. Against 24 measured levels of transition metals placed likewise, HSE06 was 0.18 eV off on average (13% of the gap). That passed our check. Against 9 measured levels in insulators, which are less surely assigned, HSE06 gave a value for 7, and was 0.54 eV off on average (8% of the insulator's calculated gap), mostly too low. That missed our marks, but beat predicting no change between like cases. Against 36 measured valence offsets at insulators, HSE06 was 0.73 eV off on average (36% of their size), mostly too low. That missed our marks, but beat predicting no change between like cases. HSE06's isotropic hyperfine couplings were a median of 22% from 9 measured ones. That missed our marks, but beat predicting no change between like cases. For Si₃N₄ on the polar faces of GaN, the HSE06 barrier for holes from amorphous Si₃N₄ into GaN, at its (0001) face, is 0.10 eV (23%) over the median of 4 laboratories' measurements, which span 1.6 eV. For Si₃N₄ on the polar faces of GaN, the HSE06 barrier for holes from GaN into amorphous Si₃N₄, at its (000-1) face, is 0.51 eV (11% of the latter layer's calculated gap) under the median of 2 laboratories' measurements. At the nitride's K centre (a dangling bond on Si with three N behind it), HSE06 had the neutral's spin on that Si, as measured, at 6 of 6 sites, and the measured negative U at 2 of 6 sites (with no value at 1). The mean of its two levels was 1.22 eV too low (27% of the gap). This is no independent check. "}, {"for": ["25%: a dangling bond on N, backed by two Ga and one Al, with Al₀.₂₅Ga₀.₇₅N"], "about": "Plane-wave PAW DFT, with waves that fade out about a cutoff of 510 eV and end at 561, the one k-point (¼, ¼, ¼) and 0.01 eV of Gaussian smearing. The meta-GGA r²SCAN and the screened hybrid HSE06 each relaxed all the atoms, at a fixed lattice. The learned potential PET-MAD proposed the forms. Each defect is in its lowest held charge, and a group such as OH is whole unless a note says otherwise. A layer's band edges are calculated apart, in the same functional on a k-mesh, and lined up by the potential at its inner atoms. They are the bulk material's, and lack a thin layer's confinement, though a monolayer's are those of the lone sheet. A crystal's have r²SCAN's shift from spin–orbit coupling, which nothing else has, and a glass's lie in the tails of its bands. Against 10 measured activation energies of H₂'s reaction with dangling bonds and of the H's loss, with zero-point terms, HSE06 was 0.35 eV off on average (16% of their size). That missed our marks, but beat predicting no change between like cases. The others' mean misses were: HISS 0.36 eV (17%), r²SCAN 0.39 eV (18%). At the Si and Ge of a channel, its barriers counted from H₂ in the gas were on average 0.33 eV too low (21%), and its energies to free an H atom 0.48 eV too high (18%). Some of the measured barriers count from H₂ dissolved in the oxide, which could move that first error by 0.1 eV (6%) either way. Those are all in Si, SiGe, SiC or SiO₂, and no other material's, passivant's or step's energy was checked. r²SCAN's anharmonic X–H stretches were on average 2.6% from 12 measured ones, some of them on free surfaces. That failed our check, as it did no better between like cases than predicting no change. Against 10 measured levels of dangling bonds at Si and SiC under SiO₂, HSE06 was 0.58 eV off on average (28% of the gap). That failed our check, as it did no better between like cases than predicting no change. On Si its +1/0 levels were on average 0.31 eV too low (28%), and its 0/−1 levels 0.13 eV too high (12%). On SiC those of a C adatom over a second-layer C, which may not be the measured centre, were 2.01 eV too high (62%). On the hollow site, which was tried afterwards, its +1/0 level was 0.43 eV too low (13%), and its 0/−1 level 0.92 eV too high (28%). Against 46 measured levels of main-group defects in bulk crystals, placed in the middle of such stacks' channels, HSE06 gave a value for 43, and was 0.13 eV off on average (7% of the gap). That missed our marks, but beat predicting no change between like cases. Against 24 measured levels of transition metals placed likewise, HSE06 was 0.18 eV off on average (13% of the gap). That passed our check. Against 9 measured levels in insulators, which are less surely assigned, HSE06 gave a value for 7, and was 0.54 eV off on average (8% of the insulator's calculated gap), mostly too low. That missed our marks, but beat predicting no change between like cases. Against 36 measured valence offsets at insulators, HSE06 was 0.73 eV off on average (36% of their size), mostly too low. That missed our marks, but beat predicting no change between like cases. HSE06's isotropic hyperfine couplings were a median of 22% from 9 measured ones. That missed our marks, but beat predicting no change between like cases. For Si₃N₄ on the polar faces of Al₀.₂₅Ga₀.₇₅N, the HSE06 barrier for holes from Al₀.₂₅Ga₀.₇₅N into amorphous Si₃N₄, at its (0001) face, is 0.83 eV (19% of the latter layer's calculated gap) under one laboratory's measurement. For Si₃N₄ on the polar faces of Al₀.₂₅Ga₀.₇₅N, the HSE06 barrier for electrons from Al₀.₂₅Ga₀.₇₅N into amorphous Si₃N₄, at its (0001) face, is 0.70 eV (94%) over one laboratory's measurement. At the nitride's K centre (a dangling bond on Si with three N behind it), HSE06 had the neutral's spin on that Si, as measured, at 6 of 6 sites, and the measured negative U at 2 of 6 sites (with no value at 1). The mean of its two levels was 1.22 eV too low (27% of the gap). This is no independent check. "}], "members": [{"member": "0%: a dangling bond on N, backed by three Ga, with GaN", "note": "At mid-gap HSE06 has the charge −1 when bare, and 0 with the passivant.", "HSE06": 4.7, "HISS": 4.75, "r²SCAN": 4.54}, {"member": "25%: a dangling bond on N, backed by two Ga and one Al, with Al₀.₂₅Ga₀.₇₅N", "note": "At mid-gap HSE06 has the charge −1 when bare, and 0 with the passivant.", "HSE06": 4.6, "HISS": 4.64, "r²SCAN": 4.44}], "agreement": {"margin": 0.05, "all methods": {"on_each_member's_sign": {"agree": 2, "disagree": 0}, "on_each_pair's_order": {"agree": 1, "disagree": 0}}, "HISS against HSE06": {"on_each_member's_sign": {"agree": 2, "disagree": 0}, "on_each_pair's_order": {"agree": 1, "disagree": 0}, "mean_difference": 0.045, "mean_absolute_difference_as_percent_of_the_mean_size": 1.0, "mean_absolute_difference_in_changes_between_members_as_percent_of_their_mean_size": 10.0}, "r²SCAN against HSE06": {"on_each_member's_sign": {"agree": 2, "disagree": 0}, "on_each_pair's_order": {"agree": 1, "disagree": 0}, "mean_difference": -0.16, "mean_absolute_difference_as_percent_of_the_mean_size": 3.4, "mean_absolute_difference_in_changes_between_members_as_percent_of_their_mean_size": 0.0}}}, {"quantity": "the energy that passivation takes up, in eV, with atoms exchanged with their elements and the Fermi level at mid-gap in the material that each member names", "methods_and_checks": [{"for": ["0%: a dangling bond on N, backed by three Ga, with GaN"], "about": "Plane-wave PAW DFT, with waves that fade out about a cutoff of 510 eV and end at 561, the one k-point (¼, ¼, ¼) and 0.01 eV of Gaussian smearing. The meta-GGA r²SCAN and the screened hybrid HSE06 each relaxed all the atoms, at a fixed lattice. The learned potential PET-MAD proposed the forms. Each defect is in its lowest held charge, and a group such as OH is whole unless a note says otherwise. A layer's band edges are calculated apart, in the same functional on a k-mesh, and lined up by the potential at its inner atoms. They are the bulk material's, and lack a thin layer's confinement, though a monolayer's are those of the lone sheet. A crystal's have r²SCAN's shift from spin–orbit coupling, which nothing else has, and a glass's lie in the tails of its bands. Against 10 measured activation energies of H₂'s reaction with dangling bonds and of the H's loss, with zero-point terms, HSE06 was 0.35 eV off on average (16% of their size). That missed our marks, but beat predicting no change between like cases. The others' mean misses were: HISS 0.36 eV (17%), r²SCAN 0.39 eV (18%). At the Si and Ge of a channel, its barriers counted from H₂ in the gas were on average 0.33 eV too low (21%), and its energies to free an H atom 0.48 eV too high (18%). Some of the measured barriers count from H₂ dissolved in the oxide, which could move that first error by 0.1 eV (6%) either way. Those are all in Si, SiGe, SiC or SiO₂, and no other material's, passivant's or step's energy was checked. r²SCAN's anharmonic X–H stretches were on average 2.6% from 12 measured ones, some of them on free surfaces. That failed our check, as it did no better between like cases than predicting no change. Against 10 measured levels of dangling bonds at Si and SiC under SiO₂, HSE06 was 0.58 eV off on average (28% of the gap). That failed our check, as it did no better between like cases than predicting no change. On Si its +1/0 levels were on average 0.31 eV too low (28%), and its 0/−1 levels 0.13 eV too high (12%). On SiC those of a C adatom over a second-layer C, which may not be the measured centre, were 2.01 eV too high (62%). On the hollow site, which was tried afterwards, its +1/0 level was 0.43 eV too low (13%), and its 0/−1 level 0.92 eV too high (28%). Against 46 measured levels of main-group defects in bulk crystals, placed in the middle of such stacks' channels, HSE06 gave a value for 43, and was 0.13 eV off on average (7% of the gap). That missed our marks, but beat predicting no change between like cases. Against 24 measured levels of transition metals placed likewise, HSE06 was 0.18 eV off on average (13% of the gap). That passed our check. Against 9 measured levels in insulators, which are less surely assigned, HSE06 gave a value for 7, and was 0.54 eV off on average (8% of the insulator's calculated gap), mostly too low. That missed our marks, but beat predicting no change between like cases. Against 36 measured valence offsets at insulators, HSE06 was 0.73 eV off on average (36% of their size), mostly too low. That missed our marks, but beat predicting no change between like cases. HSE06's isotropic hyperfine couplings were a median of 22% from 9 measured ones. That missed our marks, but beat predicting no change between like cases. For Si₃N₄ on the polar faces of GaN, the HSE06 barrier for holes from amorphous Si₃N₄ into GaN, at its (0001) face, is 0.10 eV (23%) over the median of 4 laboratories' measurements, which span 1.6 eV. For Si₃N₄ on the polar faces of GaN, the HSE06 barrier for holes from GaN into amorphous Si₃N₄, at its (000-1) face, is 0.51 eV (11% of the latter layer's calculated gap) under the median of 2 laboratories' measurements. At the nitride's K centre (a dangling bond on Si with three N behind it), HSE06 had the neutral's spin on that Si, as measured, at 6 of 6 sites, and the measured negative U at 2 of 6 sites (with no value at 1). The mean of its two levels was 1.22 eV too low (27% of the gap). This is no independent check. "}, {"for": ["25%: a dangling bond on N, backed by two Ga and one Al, with Al₀.₂₅Ga₀.₇₅N"], "about": "Plane-wave PAW DFT, with waves that fade out about a cutoff of 510 eV and end at 561, the one k-point (¼, ¼, ¼) and 0.01 eV of Gaussian smearing. The meta-GGA r²SCAN and the screened hybrid HSE06 each relaxed all the atoms, at a fixed lattice. The learned potential PET-MAD proposed the forms. Each defect is in its lowest held charge, and a group such as OH is whole unless a note says otherwise. A layer's band edges are calculated apart, in the same functional on a k-mesh, and lined up by the potential at its inner atoms. They are the bulk material's, and lack a thin layer's confinement, though a monolayer's are those of the lone sheet. A crystal's have r²SCAN's shift from spin–orbit coupling, which nothing else has, and a glass's lie in the tails of its bands. Against 10 measured activation energies of H₂'s reaction with dangling bonds and of the H's loss, with zero-point terms, HSE06 was 0.35 eV off on average (16% of their size). That missed our marks, but beat predicting no change between like cases. The others' mean misses were: HISS 0.36 eV (17%), r²SCAN 0.39 eV (18%). At the Si and Ge of a channel, its barriers counted from H₂ in the gas were on average 0.33 eV too low (21%), and its energies to free an H atom 0.48 eV too high (18%). Some of the measured barriers count from H₂ dissolved in the oxide, which could move that first error by 0.1 eV (6%) either way. Those are all in Si, SiGe, SiC or SiO₂, and no other material's, passivant's or step's energy was checked. r²SCAN's anharmonic X–H stretches were on average 2.6% from 12 measured ones, some of them on free surfaces. That failed our check, as it did no better between like cases than predicting no change. Against 10 measured levels of dangling bonds at Si and SiC under SiO₂, HSE06 was 0.58 eV off on average (28% of the gap). That failed our check, as it did no better between like cases than predicting no change. On Si its +1/0 levels were on average 0.31 eV too low (28%), and its 0/−1 levels 0.13 eV too high (12%). On SiC those of a C adatom over a second-layer C, which may not be the measured centre, were 2.01 eV too high (62%). On the hollow site, which was tried afterwards, its +1/0 level was 0.43 eV too low (13%), and its 0/−1 level 0.92 eV too high (28%). Against 46 measured levels of main-group defects in bulk crystals, placed in the middle of such stacks' channels, HSE06 gave a value for 43, and was 0.13 eV off on average (7% of the gap). That missed our marks, but beat predicting no change between like cases. Against 24 measured levels of transition metals placed likewise, HSE06 was 0.18 eV off on average (13% of the gap). That passed our check. Against 9 measured levels in insulators, which are less surely assigned, HSE06 gave a value for 7, and was 0.54 eV off on average (8% of the insulator's calculated gap), mostly too low. That missed our marks, but beat predicting no change between like cases. Against 36 measured valence offsets at insulators, HSE06 was 0.73 eV off on average (36% of their size), mostly too low. That missed our marks, but beat predicting no change between like cases. HSE06's isotropic hyperfine couplings were a median of 22% from 9 measured ones. That missed our marks, but beat predicting no change between like cases. For Si₃N₄ on the polar faces of Al₀.₂₅Ga₀.₇₅N, the HSE06 barrier for holes from Al₀.₂₅Ga₀.₇₅N into amorphous Si₃N₄, at its (0001) face, is 0.83 eV (19% of the latter layer's calculated gap) under one laboratory's measurement. For Si₃N₄ on the polar faces of Al₀.₂₅Ga₀.₇₅N, the HSE06 barrier for electrons from Al₀.₂₅Ga₀.₇₅N into amorphous Si₃N₄, at its (0001) face, is 0.70 eV (94%) over one laboratory's measurement. At the nitride's K centre (a dangling bond on Si with three N behind it), HSE06 had the neutral's spin on that Si, as measured, at 6 of 6 sites, and the measured negative U at 2 of 6 sites (with no value at 1). The mean of its two levels was 1.22 eV too low (27% of the gap). This is no independent check. "}], "members": [{"member": "0%: a dangling bond on N, backed by three Ga, with GaN", "note": "At mid-gap HSE06 has the charge −1 when bare, and 0 with the passivant.", "HSE06": -2.43, "HISS": -2.48, "r²SCAN": -2.21}, {"member": "25%: a dangling bond on N, backed by two Ga and one Al, with Al₀.₂₅Ga₀.₇₅N", "note": "At mid-gap HSE06 has the charge −1 when bare, and 0 with the passivant.", "HSE06": -2.33, "HISS": -2.38, "r²SCAN": -2.11}], "agreement": {"margin": 0.05, "all methods": {"on_each_member's_sign": {"agree": 2, "disagree": 0}, "on_each_pair's_order": {"agree": 1, "disagree": 0}}, "HISS against HSE06": {"on_each_member's_sign": {"agree": 2, "disagree": 0}, "on_each_pair's_order": {"agree": 1, "disagree": 0}, "mean_difference": -0.05, "mean_absolute_difference_as_percent_of_the_mean_size": 2.1, "mean_absolute_difference_in_changes_between_members_as_percent_of_their_mean_size": 0.0}, "r²SCAN against HSE06": {"on_each_member's_sign": {"agree": 2, "disagree": 0}, "on_each_pair's_order": {"agree": 1, "disagree": 0}, "mean_difference": 0.22, "mean_absolute_difference_as_percent_of_the_mean_size": 9.2, "mean_absolute_difference_in_changes_between_members_as_percent_of_their_mean_size": 0.0}}}]}